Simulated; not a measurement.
{"formula": "MnIrZn2", "space_group": "I4/mmm", "property": "Bader charges", "method": {"name": "r²SCAN, with Bader's analysis of the density", "program": "our DFT code", "known_error": "In our tests on over 100 crystals, our DFT code's and VASP's mean charges of an element differed by 0.01 e in the median, and by about 0.3 e at most, in perchlorates, where our DFT code's match a calculation with all the electrons."}, "notes": ["A Bader charge is not an oxidation state: in a salt it's usually smaller, and in an alloy it also counts how the atoms share the space.", "Our own script averages the atoms' charges, and gives any maximum of the density on a bond between two like atoms of a non-metal or metalloid to those atoms.", "Electrons between the atoms, as in an electride, count as an atom's unless the density has a maximum there.", "The values leave out spin–orbit coupling.", "The remaining notes are on the crystal's structure and ground state.", "r²SCAN can give a metal moments that are too large, or that the real one lacks, and can choose the wrong order."], "structure": {"cell": {"a": 3.819, "c": 7.567}, "sites": [["Mn", "2a", 0, 0, 0], ["Ir", "2b", 0, 0, 0.5], ["Zn", "4d", 0, 0.5, 0.25]], "relaxed_in": "r²SCAN", "starting_structure": "a calculated one from the Alexandria database"}, "values": {"mean_charges_e": {"Mn": 0.8, "Ir": -1.25, "Zn": 0.22}, "mean_basin_volumes_Å3": {"Mn": 10.9, "Ir": 20.5, "Zn": 11.9}}, "ground_state": {"method": "r²SCAN", "program": "our DFT code", "energy_above_hull_meV_per_atom": 0, "magnetic_order": "ferromagnetic"}, "run_times": {"this_property": ["Our DFT code, r²SCAN single point with Bader charges (4 atoms, 3,888 k-points, spin-polarised): 81 s on 4 vCPUs (AMD EPYC)."]}}